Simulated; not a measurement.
{"formula": "CaSnO3", "space_group": "Imma", "property": "large polarons", "method": {"name": "r²SCAN, by Fröhlich's model and Feynman's solution of it, from the band masses, the Born charges and the vibrations at Γ", "program": "dft", "known_error": "In our tests on six simple semiconductors and halides, the electrons' coupling lay within 20% of the value that follows from measurements in five (listed by Devreese, arXiv:cond-mat/0004497) and was half of it in CuCl (whose measured phonon we took from memory), and holes, edges of d or f bands and compounds of Pb, Bi or Po weren't tested."}, "notes": ["Spin–orbit coupling is left out. Where an edge is made of the levels of Sn, other than s levels, it can change that carrier's mass severalfold, and the other values change with the mass.", "Masses are in electron masses, at the polar phonons' energy from each band edge, and α is the Fröhlich coupling. The model leaves out short-range forces, which can trap a carrier whatever its α.", "Here k is in the reciprocal vectors of the cell that is given.", "The remaining notes are on the crystal's structure and ground state.", "The gap in r²SCAN is typically 20 to 30% too narrow, by our tests."], "caution": "Some of these results are doubtful; see the notes after them.", "values": {"electron_frohlich_coupling": 2.4, "electron_polaron_binding_meV": 123, "electron_polaron_mass_m_e": 0.62, "hole_frohlich_coupling": 5.89, "hole_polaron_binding_meV": null, "hole_polaron_mass_m_e": null, "mean_longitudinal_polar_phonon_meV": 50}, "structure": {"cell": {"a": 5.64, "b": 7.916, "c": 5.608}, "sites": [["Ca", "4e", 0, 0.25, 0.4782], ["Sn", "4a", 0, 0, 0], ["O", "4e", 0, 0.25, 0.8907], ["O", "8g", 0.25, 0.0618, 0.25]], "relaxed_in": "r²SCAN", "starting_structure": "a calculated one from the Open Quantum Materials Database"}, "ground_state": {"method": "r²SCAN", "program": "dft", "energy_above_hull_meV_per_atom": 30, "magnetic_order": "none"}, "notes_on_the_results": {"notes": ["ε∞ is 3.90 and ε₀ is too large to be sure of, and 1/ε∞ − 1/ε₀, as a mean over directions, is 0.220. The longitudinal polar modes that screen most lie between 13 and 94 meV. One mean stands for them only roughly.", "Electrons, at Γ: the conductivity mass is 0.38, and α uses ⟨√m⟩² = 0.38. Summed over the polar modes, α is 2.40, and with a mean phonon of 50 meV the length √(ħ/2mω) is 14.2 Å. The polaron is bound by 123 meV, and its mass is 0.62.", "Holes, at the zone-boundary point k = (0, 1, 0): the conductivity mass is 1.9, and α uses ⟨√m⟩² = 2.3. Summed over the polar modes, α is 5.89, and with a mean phonon of 50 meV the length √(ħ/2mω) is 5.8 Å. The polaron is bound by 327 meV, and its mass is 32. With the band's anisotropy, the coupling is taken to add to the polaron's mass as α = 7.19 would in a round band. By direction and band, the masses run from about 0.97 to 7.6 or more, so one mass stands for them only roughly. The polaron's binding and mass count as no value, since so strongly coupled a carrier may well trap itself and hop, which a large polaron's model doesn't describe. Another valley at a point near k = (0, 0, 0.3), 0.10 eV further from the gap, is left out.", "The remaining notes are on the crystal's structure and ground state.", "The crystal lies 30 meV per atom above another structure of this formula, a measured one (COD 9015404) in space group Pnma."]}, "run_times": {"this_property": ["r²SCAN DFPT Γ-point phonons, permittivity and Born charges with their ground state (10 atoms, 4×4×4 k-mesh, further k-points of its own for the field's response): 13 s on 16 vCPUs (AMD EPYC).", "r²SCAN DFPT Γ-point phonons with their ground state (10 atoms, 300 k-points): 23 s on 16 vCPUs (AMD EPYC).", "r²SCAN single point with band energies, 5 runs (10 atoms, 4×4×4 k-mesh): from 5 s (bands at 20 k-points) to 6 s (bands at 56 k-points) on 4 vCPUs (AMD EPYC), summing to 27 s.", "Together these used 11 vCPU-minutes."]}}